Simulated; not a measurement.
{"step": "RhCl(PF3)2* → RhCl(PF3)* + PF3*", "face": "MnP-type RhSi(011)", "about": "Part of a network of reactions for the thermal atomic layer deposition of RhSi on itself. The slab was cut from the crystal at rev-vdW-DF2's lattice (a = 5.570, b = 3.107, c = 6.393 Å), and is 7.0 Å thick, with its lowest 50% of atoms held and Si outermost. In rev-vdW-DF2 it had the lowest surface energy of 38 endings of 9 low-index faces that aren't polar, each in its smallest cell, at chemical potentials midway between those of the film's equilibria with its two neighbouring solids. In rev-vdW-DF2's tests of this slab with Cl, CO and an adatom, a finer k-mesh than the energies' moved an energy of adsorption by up to 0.02 eV (1.2%), and more held layers by 0.05 eV (3.8%), where the percentages are of those energies' mean size. The film is taken to be this form of the crystal, though it may grow in another, or be amorphous.", "method": "Plane-wave PAW DFT in our DFT code. rev-vdW-DF2 made the structures and vibrations, from starts that learned potentials proposed, and r²SCAN+rVV10, optB88-vdW and RPBE are single points on those structures. optB88-vdW is close kin to rev-vdW-DF2, so their agreement shows little, and RPBE has no dispersion, so it binds large fragments too weakly. A star marks what is adsorbed. Each fragment is alone in its cell on a clean face, where a film that grows is crowded and rough. Energies are electronic, with no zero-point energy unless they say so. The slab is Rh48Si48, with its lowest 48 atoms held, in a cell of 1.58 nm² by 25 Å, with a dipole correction. Its k-mesh is 2×2 shifted for structures and 2×2 shifted for energies, which are extrapolated from a Gaussian smearing of 0.2 eV. Each energy had a search for lower electronic states. rev-vdW-DF2's also tested for a magnet, and the other methods have spin only where it found one. Wavenumbers are with the slab held still, so by the reduced mass the stretch of a bond to one of its atoms is too low, by up to about half where that atom is much the lighter. Reactants and products are each at their lowest found, and apart, from runs that aren't among those timed here. For a metal complex that any cycle doses, a whole silane, H2, O2, O3 and N2O, that is only among the forms in which it lands from the gas. Free molecules and solids were relaxed in rev-vdW-DF2 too, in cells and meshes of their own, and each method has one cutoff for them and the slab. Atoms count as bonded within 1.22 times the sum of their covalent radii plus 0.1 Å, and hollows of different stacking aren't told apart.", "search": "The learned potential PET-MAD began 18 scans and 40 guesses with the bonds half made, and refined the lowest, which it also tried at 24 other places. Another learned potential climbed from 32 copies of the lowest tops. DFT tried 3 of the lowest paths, and a lower one may exist. Moves between sites and conformers are taken to be faster than the step. One calculator jumped between all these structures, which is the likely cause of any warning on its trajectory's energy.", "known_errors": ["Against 15 barriers of small molecules on Ru, Rh, Ir and NiAl, derived from measurements (three are those of functionals that match molecular beams, one of them RPBE), the mean absolute error was 0.41 eV (46% of the mean size) in rev-vdW-DF2, 0.50 (55%) in r²SCAN+rVV10, 0.35 (39%) in optB88-vdW and 0.16 (18%) in RPBE. On average rev-vdW-DF2 put the 7 from the gas 0.56 eV (77%) too low, the 5 splittings on the surface 0.29 eV (31%) too low and the 3 recombinations 0.28 eV (22%) too high. In rev-vdW-DF2, 29 differences between them of over 0.2 eV (0.87 on average) were 58% off, and 86% had the right sign. So rev-vdW-DF2 missed our pass mark (0.2 eV and 25%, with differences under 50% off and 85% right in sign). RPBE met it. Trends between faces are barely tested. No measured case had a halogen, a precursor or a large ligand, or was on Mo or a silicide.", "In all 26 whole reactions that were checked against tabulated enthalpies (of metal halides, carbonyls and RuO₄), all four methods put the way from the gaseous precursor to the film too far uphill, by a mean 1.6 to 1.9 eV a molecule (47% to 57% of the mean size). Their spread doesn't show this error, and how it's shared among the steps is unknown.", "A random 162 steps were searched again on PET-MAD alone, about three times as hard and from another seed. In rev-vdW-DF2 its top was over 0.1 eV lower (about 14% of a typical barrier) in 24, and that much higher in 11. Only 10 of the lower ones were converged saddles that lead to the products, and those were at most 0.5 eV lower.", "As a test of the program alone, VASP made r²SCAN+rVV10 single points on the same structures for 1099 steps of smaller fragments without spin. Its barriers differed from our DFT code's by a mean 0.004 eV (0.6% of their mean size), and by at most 0.03."], "outcome": "The top is a saddle that was converged on DFT's forces, with a negative curvature along its mode. DFT relaxations from its two sides gave the structures before and after it. Those could stop at 0.05 eV/Å, so either may be a shelf and no true minimum.", "top_above_the_reactants_eV": {"rev-vdW-DF2": 0.8, "r²SCAN+rVV10": 0.85, "optB88-vdW": 0.77, "RPBE": 0.87, "range": "0.10 eV, 12% of their mean size (0.08 eV without RPBE)"}, "top_above_the_free_molecule_eV": {"rev-vdW-DF2": -3.02, "r²SCAN+rVV10": -3.27, "optB88-vdW": -3.11, "RPBE": -1.61, "range": "1.66 eV, 60% of their mean size (0.25 eV without RPBE)", "signs": "agree"}, "reaction_energy_eV": {"rev-vdW-DF2": 0.13, "r²SCAN+rVV10": 0.24, "optB88-vdW": 0.16, "RPBE": 0.45, "range": "0.32 eV, 131% of their mean size (0.11 eV without RPBE)", "signs": "agree"}, "rates": {"about": "By transition-state theory, at kT/h over the highest in free energy of the top and the two sides, with no tunnelling, diffusion or count of equivalent paths. Where two fragments meet, a constant is per site, and is to be multiplied by both coverages. The adsorbate's atoms vibrate harmonically on a rigid slab, with imaginary modes and those under 50 cm⁻¹ raised to that, which understates the entropy of what is loosely bound.", "°C": [200, 300, 400], "forward": {"rev-vdW-DF2_zero_point_change_to_the_top_eV": -0.01, "rev-vdW-DF2_prefactor_over_the_top_at_300_°C_per_s": "1.5e+12", "log10_rate_constant_per_s": {"rev-vdW-DF2": [3.8, 5.3, 6.3], "r²SCAN+rVV10": [3.2, 4.8, 5.9], "optB88-vdW": [4.1, 5.5, 6.5], "RPBE": [3.0, 4.6, 5.7], "range": [1.1, 0.9, 0.8], "range_without_RPBE": [0.9, 0.7, 0.6]}}, "backward": {"rev-vdW-DF2_zero_point_change_to_the_top_eV": -0.01, "rev-vdW-DF2_prefactor_over_the_top_at_300_°C_per_s": "1.6e+12", "log10_rate_constant_per_s": {"rev-vdW-DF2": [5.3, 6.5, 7.4], "r²SCAN+rVV10": [5.8, 6.9, 7.7], "optB88-vdW": [5.8, 6.9, 7.7], "RPBE": [7.8, 8.6, 9.1], "range": [2.5, 2.1, 1.7], "range_without_RPBE": [0.5, 0.4, 0.3]}}, "from_the_gas": {"about": "Of an ideal gas that is trapped at every collision, and then either leaves or takes this step, on 15 sites a nm².", "collisions_per_site_and_s_at_10_Pa": [4600.0, 4100.0, 3800.0], "log10_chance_per_collision": {"rev-vdW-DF2": [0.0, 0.0, 0.0], "r²SCAN+rVV10": [0.0, 0.0, 0.0], "optB88-vdW": [0.0, 0.0, 0.0], "RPBE": [0.0, 0.0, 0.0], "range": [0.0, 0.0, 0.0], "range_without_RPBE": [0.0, 0.0, 0.0]}}}, "in_rev-vdW-DF2": {"apart": {"RhCl(PF3)2*": "Rh to 2 Rh and 2 Si; Cl to 1 Si", "RhCl(PF3)*": "Rh to 4 Rh and 2 Si; Cl to 1 Rh", "PF3*": "P to 1 Rh"}, "along_the_path": {"before": {"eV_against_the_top_on_the_structures_mesh": -0.09, "parting_Rh1–P8_Å": 2.51, "bonded": "Rh to 2 Rh and 1 Si; Cl to 1 Si; P to 1 Rh"}, "top": {"eV_against_the_top_on_the_structures_mesh": 0.0, "parting_Rh1–P8_Å": 2.94, "bonded": "Rh to 1 Rh and 2 Si; Cl to 1 Si; P to 1 Rh"}, "after": {"eV_against_the_top_on_the_structures_mesh": -0.41, "parting_Rh1–P8_Å": 3.69, "bonded": "Rh to 2 Rh and 2 Si; Cl to 1 Si; P to 1 Rh"}}, "at_the_top": {"bonds_to_the_slab_Å": {"Rh1–Si(s)": [2.2, 2.94], "Rh1–Rh(s)": [2.72], "Cl2–Si(s)": [2.18], "P8–Rh(s)": [2.25]}, "own_bonds_Å": {"Rh1–Cl2": 2.58, "Rh1–P4": 2.17, "F3–P4": 1.58, "P4–F5": 1.58, "P4–F6": 1.58, "Rh1–P8": 2.94, "F7–P8": 1.59, "P8–F9": 1.6, "P8–F10": 1.59}, "bader_charge_e": -1.04, "bader_charges_e": {"Rh1": -0.34, "Cl2": -0.65, "F3": -0.79, "P4": 2.42, "F5": -0.79, "F6": -0.8, "F7": -0.8, "P8": 2.32, "F9": -0.81, "F10": -0.81}, "work_function_eV": {"clean": 4.84, "with_it": 5.33}, "d_band_centre_of_the_bonded_atoms_when_clean_eV": -2.06, "largest_move_of_a_slab_atom_Å": 0.35, "wavenumbers_cm-1": "51i 29 36 39 48 63 74 91 97 137 157 165 175 182 200 224 263 265 303 348 354 374 480 490 738 764 788 811 821 827", "structure_Å": "Rh1 0.00 0.00 1.68; Cl2 -1.62 -1.91 2.30; F3 0.77 0.28 4.89; P4 1.25 -0.17 3.45; F5 1.69 -1.64 3.83; F6 2.69 0.49 3.48; F7 0.94 2.76 3.14; P8 -0.04 2.93 1.90; F9 -0.17 4.51 2.13; F10 -1.43 2.58 2.59; Rh(s) -0.88 -0.09 -0.90; Si(s) 1.59 0.25 0.17; Si(s) -1.16 -2.26 0.20; Rh(s) 0.64 2.48 -0.20"}}, "doubts": ["Some of these results are doubtful; see the notes after them."], "notes_on_the_results": {"doubts": ["On PET-MAD the molecule broke as it landed in 38 of 112 tries, so it probably also has a faster way to split than this one."]}, "run_times": ["a search for a fragment's poses with the learned potential PET-MAD (106 atoms): 1,248 s on 16 vCPUs (AMD EPYC).", "a search for a step's saddles with the learned potential PET-MAD (106 atoms): 1,814 s on 16 vCPUs (AMD EPYC).", "rev-vdW-DF2 search for a saddle and its ends in our DFT code, with the learned potential PET-MAD choosing the steps, 2 runs (106 atoms): 608 to 774 s each on 16 vCPUs (AMD EPYC).", "rev-vdW-DF2 relaxation of a slab in our DFT code (96 atoms): 34 s on 16 vCPUs (AMD EPYC).", "rev-vdW-DF2 single point on a slab in our DFT code, with a search for lower electronic states, 3 runs (96 to 106 atoms): 30 to 1,057 s each on 16 vCPUs (AMD EPYC, Intel Xeon).", "r²SCAN+rVV10 single point on a slab in our DFT code, with a search for lower electronic states, 2 runs (96 to 106 atoms): 128 to 138 s each on 16 vCPUs (AMD EPYC).", "optB88-vdW single point on a slab in our DFT code, with a search for lower electronic states, 2 runs (96 to 106 atoms): 26 to 41 s each on 16 vCPUs (AMD EPYC).", "RPBE single point on a slab in our DFT code, with a search for lower electronic states, 2 runs (96 to 106 atoms): 19 to 37 s each on 16 vCPUs (AMD EPYC).", "searches for saddles and their ends with a learned potential, and not DFT (106 atoms): 25 s on one shared H100.", "rev-vdW-DF2 force constants of an adsorbate by finite differences in our DFT code, 2 runs (106 atoms): 604 to 1,594 s each on 16 vCPUs (AMD EPYC, Intel Xeon)."]}